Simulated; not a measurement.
{"formula": "Ni4TiGeO8", "space_group": "F-43m", "property": "surface energy and band edges", "of": {"face": "(1 1 1)", "terminations": ["Ge, with 3 O (out of 4 O) at 0.60 Å and 3 Ni at 1.80 Å beneath it as cut", "O (out of 4 O), with Ni at 1.24 Å beneath it as cut"]}, "method": {"name": "r²SCAN+U (U = 2.4 eV on Ni and 1.4 eV on Ti) on a slab", "program": "dft"}, "notes": ["The cut isn't flat, but goes round some atoms.", "The cut breaks 20.1 Ni–O (2.05 to 2.08 Å) and 3.4 Ge–O (1.79 Å) bonds per nm², for the two new faces together.", "The slab's two sides differ, so its energy and stress are their means, and any pair of numbers is in the order of the terminations.", "With a U, the d or f electrons at a face may have several states, and no other was sought.", "The slab is bare and stoichiometric. A learned potential (PET-OMat) chose its cut.", "The remaining notes are on the crystal's structure and ground state.", "In our tests on oxides of divalent Mn or Ni, the gap in r²SCAN with a U was mostly too narrow, by up to 1.8 eV.", "r²SCAN+U can choose the wrong magnetic order, or give one to a crystal that really has none."], "caution": "Some of these results are doubtful; see the notes after them.", "values": {"mean_surface_energy_J_per_m2": null, "ionisation_energy_eV": null, "electron_affinity_eV": null}, "structure": {"cell": {"a": 8.298}, "sites": [["Ni", "16e", 0.6256, 0.6256, 0.6256], ["Ti", "4a", 0, 0, 0], ["Ge", "4c", 0.25, 0.25, 0.25], ["O", "16e", 0.3744, 0.3744, 0.3744], ["O", "16e", 0.8723, 0.8723, 0.8723]], "relaxed_in": "r²SCAN+U (U = 2.4 eV on Ni and 1.4 eV on Ti)", "starting_structure": "a calculated one from the Materials Project", "slab": {"atoms": 140, "thickness_A": 24.0, "surface_cell": {"a": 5.87, "b": 10.16, "gamma": 90.0}}}, "ground_state": {"method": "r²SCAN+U", "program": "dft", "energy_above_hull_meV_per_atom": 2, "magnetic_order": "antiferromagnetic"}, "notes_on_the_results": {"notes": ["As cut, the slab has an electric field inside, from a polar cut or from charge that passes between its sides, and it wasn't relaxed. Another termination of this face needn't have one. Such a field tilts a slab's levels, and makes its energy depend on its thickness. So its figures are unreliable, and none is given as a value."], "on_the_method": {"known_error": "None applies, since it gives no value."}}, "run_times": {"this_property": ["The learned potential PET-OMat, first guess at the structure, which DFT may not use (28 atoms): 9 s on 4 vCPUs (AMD EPYC).", "The learned potential PET-OMat, screening and relaxations of candidate slabs, 5 runs: from 10 s (at most 96 atoms) to 7.5 min (at most 191 atoms, 4 faces) on 16 vCPUs, summing to 17 min.", "r²SCAN+U single point, 21 runs (spin-polarised): from 30 s (56 atoms, 9 k-points, cell with vacuum) to 9.8 min (196 atoms, 4 k-points, cell with vacuum) on 16 vCPUs (AMD EPYC), summing to 81 min.", "r²SCAN+U single point (28 atoms, 48 k-points, spin-polarised): 95 s on 4 vCPUs (AMD EPYC).", "r²SCAN+U single point, 3 runs (spin-polarised, cell with vacuum): from 18 min (140 atoms, 60 k-points) to 34 min (196 atoms, 30 k-points) on 32 vCPUs (AMD EPYC), summing to 72 min.", "r²SCAN+U single point, 3 runs (28 atoms, spin-polarised): from 29 s (48 k-points) to 2.2 min (40 k-points) on 4 vCPUs, summing to 4.0 min.", "r²SCAN+U single point, 2 runs (56 atoms, spin-polarised, cell with vacuum): 38 s (25 k-points) and 99 s (16 k-points) on 16 vCPUs (AMD EPYC).", "r²SCAN+U relaxation in a fixed cell, 2 runs (56 atoms, 9 k-points, spin-polarised, cell with vacuum): 61 s (5 steps) and 94 s (6 steps) on 16 vCPUs (AMD EPYC).", "r²SCAN+U relaxation in a fixed cell, 6 runs (spin-polarised, cell with vacuum): from 2.0 min (84 atoms, 9 k-points, 5 steps) to 14 min (196 atoms, 4 k-points, 7 steps) on 16 vCPUs (AMD EPYC), summing to 40 min.", "r²SCAN+U single point with band energies, 4 runs (spin-polarised, cell with vacuum): from 3.6 min (84 atoms, 25 k-points, bands at 28 k-points) to 13 min (196 atoms, 4 k-points, bands at 14 k-points) on 16 vCPUs (AMD EPYC), summing to 34 min.", "r²SCAN+U single point with band energies (28 atoms, 32 k-points, bands at 1 k-point, spin-polarised): 25 s on 4 vCPUs (AMD EPYC).", "HSE06 single point with band energies (28 atoms, 32 k-points, bands at 2 k-points, spin-polarised): 1.8 min on 16 vCPUs (AMD EPYC).", "HSE06 single point, 4 runs (spin-polarised, cell with vacuum): from 3.9 min (56 atoms, 9 k-points) to 21 min (140 atoms, 4 k-points) on 16 vCPUs (AMD EPYC), summing to 40 min.", "Together these used 97 vCPU-hours.", "These runs were for 6 cuts of its faces together."]}}